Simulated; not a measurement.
{"guest": "P", "face": "Ru(10-10)", "about": "P on the face and between the atoms under it. That bears on whether it gathers at the face of a growing film of Ru, or is buried in it.", "coverage": "1 P atom in the cell, or 1.4 on each nm²", "method": "Plane-wave PAW DFT in VASP 6.6.1, with its usual datasets at 450 eV. rev-vdW-DF2 made the structures, from the proposals of the learned potential PET-MAD. RPBE, BEEF-vdW and r²SCAN+rVV10 are single points on those, with all lengths scaled to each one's own lattice. The face is an ideal one, in a small cell with no other defect, and energies are electronic unless they say otherwise. The slab is Ru60, 10.0 Å thick with its lowest 18 atoms held, in a cell of 0.69 nm² by 23.7 Å. Its k-mesh is 3×3 for structures and 4×4 shifted for energies, which are extrapolated from a Gaussian smearing of 0.2 eV, and have a dipole correction. The slab's runs have no spin, and each state was tested for a magnet from one start in rev-vdW-DF2. Against rev-vdW-DF2's, lengths are +0.9% in RPBE, +0.8% in BEEF-vdW, -0.3% in r²SCAN+rVV10. A depth is measured from the surface that a ball of radius 4 Å traces as it rolls over the film's nuclei. An atom is on the face where that is negative, shallow down to 2.15 Å, and deep from there to 4.3 Å.", "search": "PET-MAD relaxed 79 starts of the atom, on the face and under it, and found 6 minima that leave the other atoms on their sites. DFT relaxed the lowest few of each zone, and also started in up to three shallow holes where PET-MAD has no minimum. A zone's state is the lowest that ended there. Any structure in which whole planes of the film had slid was set aside, even if lower, since these values are for the unfaulted film. PET-MAD then tried 96 bands between near minima, and 48 pushes of the atom. A top is the highest saddle that DFT converged on the lowest route that was found between two states, and was followed down on both sides. A route may begin at any site on the face whose depth is less than −0.8 Å, since moves along the face are taken to be easier. A lower state or route may exist, and a hop this near the face needn't have the bulk's barrier. Last, as a test, each buried state with a film atom over 0.6 Å off its clean site was shaken at random, by about 0.08 Å an atom, and relaxed again. One such shake can miss an unstable state.", "known_errors": ["Our check against measurements, mostly quoted ones, had only lone atoms in pure metals, with no halogen and only two on a lattice site. It added the interstitials' zero-point energies. For the deepest H's energy against the enthalpy of solution in the bulk, in 14 cases (H), rev-vdW-DF2 was off by a mean 0.11 eV (24% of their mean size), and by 21% in the changes between them, which met our mark. The first figure is 42% in RPBE, 52% in BEEF-vdW and 23% in r²SCAN+rVV10. For the face's state against the deepest, beside the enthalpy of segregation, in 15 cases (C, S, Si and H), rev-vdW-DF2 was off by a mean 0.29 eV (23% of their mean size), and by 56% in the changes between them, which missed our mark. The first figure is 25% in RPBE, 25% in BEEF-vdW and 30% in r²SCAN+rVV10. Those on a lattice site were off by 0.70 eV (50%) and 0.75 eV (79%), against measurements that we had marked beforehand as weak.", "For the barriers against measured ones, most of which are of diffusion in the bulk and were set beside the inner hop's, in 15 cases (C, H, N and O), rev-vdW-DF2 was off by a mean 0.24 eV (18% of their mean size), and by 34% in the changes between them, which missed our mark. The first figure is 17% in RPBE, 19% in BEEF-vdW and 19% in r²SCAN+rVV10.", "In random samples, the differences between a case's states and tops moved by a mean 0.01 eV (1% of their mean size) and at most 0.10 eV, in 174 cases, with two more k-points each way in rev-vdW-DF2. Lone atoms' formation energies then moved by a mean 0.01 eV (1% of their mean size) and at most 0.14 eV, in 171 cases. The Bader charges' grid wasn't tested.", "Our DFT code, a second code with its own datasets, differed on the energies between states and tops by a mean 0.02 eV (1% of their mean size) and at most 0.14 eV, in 122 cases, and in r²SCAN+rVV10 by a mean 0.02 eV (1% of their mean size) and at most 0.15 eV, in 122 cases. It didn't repeat the formation energies.", "On lattice sites, a larger slab moved those differences in rev-vdW-DF2 by a mean 0.11 eV (13% of their mean size) and at most 0.53 eV, in 18 cases, and the formation energies by a mean 0.09 eV (5% of their mean size) and at most 0.59 eV, in 20 cases.", "Between the atoms, a larger slab moved those differences in rev-vdW-DF2 by a mean 0.08 eV (4% of their mean size) and at most 0.37 eV, in 9 cases, and the formation energies by a mean 0.05 eV (4% of their mean size) and at most 0.20 eV, in 9 cases.", "With three times the starts, on the same potential, 1 of 119 states and 1 of 15 tops were new or over 0.05 eV lower."], "states": {"on the face": {"formation_energy_eV": {"from": "PH3 less 3/2 H2, in the gas", "rev-vdW-DF2": -2.66, "RPBE": -2.17, "BEEF-vdW": -2.44, "r²SCAN+rVV10": -2.71, "range": "0.54 eV, 22% of their mean size", "signs": "agree"}, "in_rev-vdW-DF2": {"depth_Å": -1.8, "height_over_the_clean_face's_outermost_atoms_Å": 1.24, "nearest_neighbours_Å": {"Ru": [2.37, 2.37, 2.43, 2.43]}, "bader_charge_e": -0.17, "largest_move_of_a_film_atom_Å": 0.05, "strain_energy_of_the_film_without_its_guests_on_the_structures_mesh_eV": 0.07, "wavenumbers_cm-1": "163 207 332", "it_and_its_neighbours_Å": "P 0.00 0.00 1.24; Ru -1.40 0.00 -0.68; Ru 1.40 0.00 -0.68; Ru 0.00 2.12 0.04; Ru 0.00 -2.12 0.04"}}, "shallow": "No minimum was found that leaves the other atoms on their sites. DFT's starts there ended 4 with one of the film's atoms moved by over 1.5 Å. The lowest structure at that depth, with one of the film's atoms moved by over 1.5 Å, lies +1.81 eV from the state on the face, in rev-vdW-DF2 on the structures' mesh.", "deep": {"formation_energy_eV": {"from": "PH3 less 3/2 H2, in the gas", "rev-vdW-DF2": 2.95, "RPBE": 3.03, "BEEF-vdW": 2.67, "r²SCAN+rVV10": 3.05, "range": "0.38 eV, 13% of their mean size", "signs": "agree"}, "energy_over_that_on_the_face_eV": {"rev-vdW-DF2": 5.61, "RPBE": 5.21, "BEEF-vdW": 5.11, "r²SCAN+rVV10": 5.76, "range": "0.65 eV, 12% of their mean size", "signs": "agree"}, "in_rev-vdW-DF2": {"depth_Å": 3.11, "height_over_the_clean_face's_outermost_atoms_Å": -3.49, "nearest_neighbours_Å": {"Ru": [2.1, 2.12, 2.12, 2.23, 2.23, 2.42]}, "bader_charge_e": 0.23, "largest_move_of_a_film_atom_Å": 0.71, "strain_energy_of_the_film_without_its_guests_on_the_structures_mesh_eV": 3.67, "wavenumbers_cm-1": "380 475 532", "it_and_its_neighbours_Å": "P 0.00 0.00 -3.49; Ru 0.00 0.83 -1.56; Ru -1.56 0.73 -4.73; Ru 1.56 0.73 -4.73; Ru -1.43 -1.60 -2.89; Ru 1.43 -1.60 -2.89; Ru 0.00 -1.52 -5.38"}}}, "barriers": {"rates": "By transition-state theory for one atom, at kT/h over the highest in free energy of the top and the two states, with no tunnelling or count of equivalent paths. Only that atom vibrates, harmonically and as in rev-vdW-DF2, with modes under 50 cm⁻¹ raised to that. At a top it has the two modes across its own motion.", "°C": [200, 300, 400], "from the face to the deep state": {"route": "PET-MAD's route has 5 saddles, of which DFT tried the highest 2.", "inward": {"barrier_eV": {"rev-vdW-DF2": 5.61, "RPBE": 5.21, "BEEF-vdW": 5.12, "r²SCAN+rVV10": 5.76, "range": "0.64 eV, 12% of their mean size"}, "rev-vdW-DF2_zero_point_change_to_the_top_eV": 0.01, "rev-vdW-DF2_prefactor_at_300_°C_per_s": "2.2e+12", "log10_rate_constant_per_s": {"rev-vdW-DF2": [-47.8, -37.2, -29.8], "RPBE": [-43.5, -33.7, -26.8], "BEEF-vdW": [-42.5, -32.9, -26.1], "r²SCAN+rVV10": [-49.3, -38.5, -30.9], "range": [6.8, 5.6, 4.8]}}, "outward": {"no_single_barrier_or_rate": "In rev-vdW-DF2 on the structures' mesh, the route passes a minimum 2.05 eV under this state, at a depth of 2.0 Å, from which it has to climb 1.73 eV. That minimum would hold the atom, and the top's height wouldn't give the time that this way takes.", "top_over_this_state_eV": {"rev-vdW-DF2": 0.0, "RPBE": 0.01, "BEEF-vdW": 0.0, "r²SCAN+rVV10": 0.01, "range": "0.01 eV, of values near zero"}}, "top_in_rev-vdW-DF2": {"depth_Å": 2.96, "height_over_the_clean_face's_outermost_atoms_Å": -3.31, "nearest_neighbours_Å": {"Ru": [2.1, 2.15, 2.15, 2.24, 2.24]}, "bader_charge_e": 0.21, "largest_move_of_a_film_atom_Å": 0.89, "strain_energy_of_the_film_without_its_guests_on_the_structures_mesh_eV": 4.08, "wavenumbers_cm-1": "390 438", "it_and_its_neighbours_Å": "P 0.00 0.00 -3.31; Ru 0.00 0.85 -1.40; Ru -1.52 0.60 -4.71; Ru 1.52 0.60 -4.71; Ru -1.42 -1.69 -2.94; Ru 1.42 -1.69 -2.94"}, "minima_on_its_two_sides_in_rev-vdW-DF2": {"outer": {"is": "with one of the film's atoms moved by over 1.5 Å", "depth_Å": 2.02, "eV_against_the_top_on_the_structures_mesh": -2.06}, "inner": {"is": "deep", "depth_Å": 3.11, "eV_against_the_top_on_the_structures_mesh": -0.01}}}}, "doubts": ["Some of these results are doubtful; see the notes after them."], "notes_on_the_results": {"doubts": ["The deep state isn't the lowest that was found. A structure with one of the film's atoms moved by over 1.5 Å lies 1.64 eV lower, in rev-vdW-DF2 on the structures' mesh, and such structures weren't sought for themselves."]}, "run_times": ["rev-vdW-DF2 single points on a crystal at several volumes in VASP (2 atoms): 370 s on 16 vCPUs (AMD EPYC).", "RPBE single points on a crystal at several volumes in VASP (2 atoms): 45 s on 16 vCPUs (AMD EPYC).", "BEEF-vdW single points on a crystal at several volumes in VASP (2 atoms): 384 s on 16 vCPUs (AMD EPYC).", "r²SCAN+rVV10 single points on a crystal at several volumes in VASP (2 atoms): 132 s on 16 vCPUs (AMD EPYC).", "a search with the learned potential PET-MAD, 5 runs (60 to 61 atoms): 35 to 7,709 s each on 16 vCPUs (AMD EPYC).", "rev-vdW-DF2 relaxation of a slab in VASP, with the learned potential PET-MAD choosing the steps, 12 runs (60 to 61 atoms): 1,033 to 4,248 s each on 16 vCPUs (AMD EPYC, Intel Xeon).", "rev-vdW-DF2 single point on a slab in VASP, with Bader's charges by critic2, 4 runs (60 to 61 atoms): 837 to 1,452 s each on 16 vCPUs (AMD EPYC, Intel Xeon).", "RPBE, BEEF-vdW and r²SCAN+rVV10 single points on a slab in VASP, 4 runs (60 to 61 atoms): 2,669 to 5,743 s each on 16 vCPUs (AMD EPYC).", "rev-vdW-DF2 test for spin in VASP (60 atoms): 1,815 s on 16 vCPUs (AMD EPYC).", "rev-vdW-DF2 test for spin, force constants of a guest, and single point without it in VASP, 3 runs (61 atoms): 4,283 to 4,635 s each on 16 vCPUs (AMD EPYC, Intel Xeon).", "rev-vdW-DF2 search for a saddle in VASP, with the learned potential PET-MAD choosing the steps, 2 runs (61 atoms): 1,933 to 3,452 s each on 16 vCPUs (AMD EPYC).", "rev-vdW-DF2 relaxations from a saddle's two sides in VASP, with the learned potential PET-MAD choosing the steps (61 atoms): 6,445 s on 16 vCPUs (Intel Xeon).", "rev-vdW-DF2 relaxation of a molecule, and its single points in four functionals, in VASP, 2 runs (2 to 4 atoms): 132 to 197 s each on 16 vCPUs (AMD EPYC)."]}